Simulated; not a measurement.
{"formula": "MgZr4Zn3", "space_group": "P4/mmm", "property": "plasma frequency and Fermi velocity", "method": {"name": "r²SCAN", "program": "The DFT code and BoltzTraP2 26.3.1", "known_error": "In our tests on 28 metals, its plasma frequencies missed the measured ones by 13% in the median and were mostly too high, most of all in the magnets Fe and FeSn, at 1.7 and 2.6 times the measured."}, "notes": ["BoltzTraP2 interpolated the bands from 5600 irreducible k-points. The sums over the Fermi surface are at 300 K, without spin–orbit coupling. The plasma frequency is Drude's, unscreened. All electrons are taken to have one mean free path λ, which isn't calculated. Correlations that make electrons heavier are left out."], "structure": {"cell": {"a": 4.753, "c": 6.762}, "sites": [["Mg", "1a", 0, 0, 0], ["Zr", "4i", 0, 0.5, 0.257], ["Zn", "1b", 0, 0, 0.5], ["Zn", "1c", 0.5, 0.5, 0], ["Zn", "1d", 0.5, 0.5, 0.5]], "relaxed_in": "r²SCAN", "starting_structure": "a calculated one from the Alexandria database"}, "values": {"plasma_frequency_eV": 2.07, "rms_fermi_velocity_1e5_m_per_s": 3.73, "resistivity_times_mean_free_path_1e-16_ohm_m2": 44.6, "lowest_plasma_frequency_eV": 2.06, "highest_plasma_frequency_eV": 2.08, "resistivity_times_mean_free_path_along_best_axis_1e-16_ohm_m2": 44.1, "resistivity_times_mean_free_path_along_worst_axis_1e-16_ohm_m2": 44.8}, "ground_state": {"method": "r²SCAN", "program": "dft", "energy_above_hull_meV_per_atom": 49, "magnetic_order": "none"}, "notes_on_the_results": {"notes": ["The plasma frequency is 2.06 eV in the ab plane and 2.08 along c, with a root mean square of 2.07. On their own k-mesh, these sums have 0.22 states per eV and atom at the Fermi level.", "The resistivity times λ is 44.8 × 10⁻¹⁶ Ω m² in the ab plane and 44.1 along c, with a harmonic mean of 44.6."]}, "run_times": {"this_property": ["r²SCAN single point with band energies, 2 runs (8 atoms, 256 k-points): 12 s (bands at 60 k-points) and 14 s (bands at 144 k-points) on 4 vCPUs (Intel Xeon).", "r²SCAN single point with band energies, 11 runs (8 atoms, 256 k-points): from 6 s (bands at 320 k-points) to 25 s (bands at 1,867 k-points) on 16 vCPUs (AMD EPYC), summing to 2.8 min.", "BoltzTraP2, band interpolation and Boltzmann transport, 5 runs (8 atoms, 8 bands): from 4 s (60 irreducible k-points) to 44 s (2,100 irreducible k-points) on 4 vCPUs (AMD EPYC), summing to 65 s.", "BoltzTraP2, band interpolation and Boltzmann transport (8 atoms, 8 bands, 5,600 irreducible k-points): 2.8 min on 32 vCPUs (AMD EPYC).", "Together these used 2.3 vCPU-hours."]}}